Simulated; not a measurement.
{"formula": "Ba3Au3In", "space_group": "C2/m", "property": "orbital make-up of the electronic states", "method": {"name": "r²SCAN, with Löwdin's projections of the states", "program": "our DFT code", "known_error": "In our tests on 61 crystals, our DFT code and VASP agreed within 0.05 eV on a centre and 1 point on a share nine times in ten, but another choice of orbitals often changes a share by 10 to 60% of itself, and typically moves a centre by 0.1 eV, or by 0.3 for an early metal's d and 0.7 for a metal's p."}, "notes": ["Our DFT code projects the states on free atoms' orbitals, made orthogonal by Löwdin's method, and our own script averages over energy, so counts and shares are approximate.", "A shell's centre is the mean energy of the middle 80% of its filled states, over all its element's atoms, and its marks are the means around their 10% and 90% points. Its count includes its share of the bonds, so a formally empty shell has one too.", "Energies are from the Fermi level, and states are counted down to −12 eV, or −17 for Ba 5p, In 5s and In 5p. A shell may have gaps between its marks, so its centre is a mean and needn't be a level. Weight in a distant band can pull a mark far out, and the centre too.", "Densities of states are of both spins, and are converged to about 5%, except beside narrow peaks and in dips. Those at the Fermi level are averaged over about 0.1 eV, so beside a steep edge they take in its tail.", "The rest of the states lies in shells that aren't named, such as most elements' outer s, or in no orbital, as between the atoms. Most metals' empty p shells aren't projected on, so their neighbours' counts and shares take in part of that weight.", "The empty d shell of Ba is projected on for the shares, and not for the counts.", "The d shell of Ba is wide enough to take in part of the neighbours' states, so its weight at the Fermi level can be too high.", "These states are calculated without spin–orbit coupling, which would split Au 5d, Ba 5p and In 5p."], "caution": "The crystal's structure or ground state is in some doubt; see the notes after the results.", "values": {"filled_shells": {"Ba 5p": {"electrons_per_atom": 6.0, "centre_eV": -14.26, "lower_mark_eV": -14.6, "upper_mark_eV": -13.8}, "Au 5d": {"electrons_per_atom": 9.8, "centre_eV": -4.57, "lower_mark_eV": -5.2, "upper_mark_eV": -3.9}, "In 5s": {"electrons_per_atom": 1.6, "centre_eV": -5.16, "lower_mark_eV": -7.6, "upper_mark_eV": -1.7}, "In 5p": {"electrons_per_atom": 2.5, "centre_eV": -2.22, "lower_mark_eV": -6.9, "upper_mark_eV": -0.2}}, "states_at_the_fermi_level_per_eV_per_atom": 0.61, "mean_states_per_eV_per_atom_in_ranges_from_the_fermi_level": {"−1.5 to 0 eV": 0.42, "−0.3 to 0 eV": 0.65, "0 to 0.3 eV": 0.66, "0 to 1.5 eV": 0.89}, "shares_at_the_fermi_level_percent": {"Ba 5d": 50, "In 5p": 20, "Au 5d": 4, "In 5s": 1, "the rest": 25}, "states_at_the_fermi_level_per_eV_per_atom_of_its_element": {"Ba 5d": 0.71, "Au 5d": 0.052, "In 5s": 0.053, "In 5p": 0.84}}, "structure": {"cell": {"a": 12.742, "b": 4.588, "c": 16.439, "beta": 108.84}, "sites": [["Ba", "4i", 0.0174, 0, 0.379], ["Ba", "4i", 0.104, 0, 0.9249], ["Ba", "4i", 0.2317, 0, 0.2341], ["Au", "4i", 0.376, 0, 0.4613], ["Au", "4i", 0.3904, 0, 0.9215], ["Au", "4i", 0.4832, 0, 0.7735], ["In", "4i", 0.2543, 0, 0.5833]], "relaxed_in": "r²SCAN", "starting_structure": "a calculated one from the Alexandria database"}, "ground_state": {"method": "r²SCAN", "program": "our DFT code", "energy_above_hull_meV_per_atom": 37, "magnetic_order": "none"}, "notes_on_the_results": {"notes": ["Within 1.5 eV of the Fermi level the density of states, per eV and atom and averaged over about 0.1 eV, is highest (1.17) at +0.95 eV. Within 1.5 eV of the Fermi level it is lowest (0.17) at the lower end of that range.", "The remaining notes are on the crystal's structure and ground state.", "Another structure of this formula, one built by analogy with a form of Ca₃Au₃In, in space group Pnma, lies 18 meV per atom below the crystal."]}, "run_times": {"this_property": ["Our DFT code, r²SCAN single point with density of states, 2 runs (14 atoms, 8×8×8 k-mesh, 16×16×16 k-mesh for the density of states): 7.1 to 21 min each on 16 vCPUs (Intel Xeon).", "Of these, the runs added for the analysis of the shells (methods run: r²SCAN) used 1.9 vCPU-hours.", "Of these, the runs added for the analysis of the Fermi level (methods run: r²SCAN) used 5.5 vCPU-hours.", "A calculation may also rest on runs that weren't added for it."]}}